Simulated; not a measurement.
{"formula": "NiCu3", "space_group": "Pm-3m", "property": "core-level shift in X-ray photoemission", "of": {"line": "Ni 2p", "reference": "NiAl, in space group 221"}, "method": {"name": "r²SCAN without spin–orbit coupling, with a core electron lifted to the Fermi level on one atom in a supercell of 64 atoms, and the valence electrons relaxed (ΔSCF). Our own script subtracts the reference crystal's result", "program": "VASP 6.6.1", "known_error": "In our tests on 43 lines of metals it missed the measured shifts by 0.3 eV on average, and Pd's and Pt's in intermetallics were about 0.6 too high."}, "notes": ["A positive shift is a higher binding energy than the reference's. The initial-state part is from the level's depth in the ground state, and the screening part is positive where the hole is screened less well than in the reference. Satellites, vibrations and surfaces are left out.", "The level's depth is from the crystal's own cell, and the screening part from two runs of the supercell with the same settings, with the hole and without. There the hole's atom is a species of its own, and the others may have softer PAW files.", "The reference was calculated at its measured structure."], "structure": {"cell": {"a": 3.544}, "sites": [["Ni", "1a", 0, 0, 0], ["Cu", "3c", 0, 0.5, 0.5]], "relaxed_in": "r²SCAN", "starting_structure": "an ordered model of a disordered alloy, made by putting other elements into a structure from the Materials Project or the Crystallography Open Database and relaxing it with the learned potential PET-OMat"}, "values": {"binding_energy_from_the_fermi_level_eV": 851.69, "binding_energy_shift_eV": -1.11, "initial_state_part_eV": -0.89, "screening_part_eV": -0.22, "counted_from": "the Fermi level", "reference_counted_from": "the Fermi level"}, "ground_state": {"method": "r²SCAN", "program": "our DFT code", "energy_above_hull_meV_per_atom": 32, "magnetic_order": "none"}, "notes_on_the_results": {"notes": ["The remaining notes are on the crystal's structure and ground state.", "Another structure of this formula, one built by analogy with a form of PdCu₃, in space group P4/mmm, lies 6 meV per atom below the crystal."]}, "run_times": {"this_property": ["VASP, r²SCAN ground state with its core levels, 2 runs: 33 s (2 atoms, 8,788 k-points) and 39 s (4 atoms, 4,394 k-points) on 16 vCPUs.", "VASP, r²SCAN ΔSCF core-level binding energy from a ground state and a core-hole run, 2 runs: 3.7 min (32 atoms, 4×4×4 k-mesh) and 18 min (64 atoms, 3×3×3 k-mesh) on 16 vCPUs (AMD EPYC).", "Together these used 6.2 vCPU-hours.", "Its runs, timed or not, include those on its reference."]}}